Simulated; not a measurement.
{"formula": "Sr2Cu4Al5", "space_group": "Fmmm", "property": "orbital make-up of the electronic states", "method": {"name": "r²SCAN, with Löwdin's projections of the states", "program": "our DFT code", "known_error": "In our tests on 61 crystals, our DFT code and VASP agreed within 0.05 eV on a centre and 1 point on a share nine times in ten, but another choice of orbitals often changes a share by 10 to 60% of itself, and typically moves a centre by 0.1 eV, or by 0.3 for an early metal's d and 0.7 for a metal's p."}, "notes": ["Our DFT code projects the states on free atoms' orbitals, made orthogonal by Löwdin's method, and our own script averages over energy, so counts and shares are approximate.", "A shell's centre is the mean energy of the middle 80% of its filled states, over all its element's atoms, and its marks are the means around their 10% and 90% points. Its count includes its share of the bonds, so a formally empty shell has one too.", "Energies are from the Fermi level, and states are counted down to −12 eV, or −17 for Al 3p. A shell may have gaps between its marks, so its centre is a mean and needn't be a level. Weight in a distant band can pull a mark far out, and the centre too.", "Densities of states are of both spins, and are converged to about 5%, except beside narrow peaks and in dips. Those at the Fermi level are averaged over about 0.1 eV, so beside a steep edge they take in its tail.", "The rest of the states lies in shells that aren't named, such as most elements' outer s, or in no orbital, as between the atoms. Most metals' empty p shells aren't projected on, so their neighbours' counts and shares take in part of that weight.", "The empty d shell of Sr is projected on for the shares, and not for the counts.", "The d shell of Sr is wide enough to take in part of the neighbours' states, so its weight at the Fermi level can be too high."], "structure": {"cell": {"a": 5.419, "b": 9.903, "c": 15.587}, "sites": [["Sr", "8i", 0, 0, 0.3632], ["Cu", "16m", 0, 0.1636, 0.128], ["Al", "4a", 0, 0, 0], ["Al", "8e", 0.25, 0.25, 0], ["Al", "8f", 0.25, 0.25, 0.25]], "relaxed_in": "r²SCAN", "starting_structure": "a calculated one from the Alexandria database"}, "values": {"filled_shells": {"Cu 3d": {"electrons_per_atom": 9.7, "centre_eV": -3.45, "lower_mark_eV": -4.1, "upper_mark_eV": -2.7}, "Al 3p": {"electrons_per_atom": 2.7, "centre_eV": -2.84, "lower_mark_eV": -6.6, "upper_mark_eV": -0.5}}, "states_at_the_fermi_level_per_eV_per_atom": 0.35, "mean_states_per_eV_per_atom_in_ranges_from_the_fermi_level": {"−1.5 to 0 eV": 0.44, "−0.3 to 0 eV": 0.38, "0 to 0.3 eV": 0.3, "0 to 1.5 eV": 0.32}, "shares_at_the_fermi_level_percent": {"Al 3p": 56, "Sr 4d": 21, "Cu 3d": 9, "the rest": 15}, "states_at_the_fermi_level_per_eV_per_atom_of_its_element": {"Sr 4d": 0.41, "Cu 3d": 0.086, "Al 3p": 0.43}}, "ground_state": {"method": "r²SCAN", "program": "our DFT code", "energy_above_hull_meV_per_atom": 91, "magnetic_order": "none"}, "notes_on_the_results": {"notes": ["Within 1.5 eV of the Fermi level the density of states, per eV and atom and averaged over about 0.1 eV, is highest (0.54) at −0.95 eV. Within 1.5 eV of the Fermi level it is lowest (0.27) at +0.25 eV."]}, "run_times": {"this_property": ["Our DFT code, r²SCAN single point with density of states, 2 runs (11 atoms, 8×8×8 k-mesh, 15×15×15 k-mesh for the density of states): 60 to 75 s each on 16 vCPUs (Intel Xeon).", "Of these, the runs added for the analysis of the shells (methods run: r²SCAN) used 16 vCPU-minutes.", "Of these, the runs added for the analysis of the Fermi level (methods run: r²SCAN) used 20 vCPU-minutes.", "A calculation may also rest on runs that weren't added for it."]}}